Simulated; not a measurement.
{"formula": "Ca2MnIr3Si4", "space_group": "P-4m2", "property": "electric field gradients and quadrupole couplings", "method": {"name": "r²SCAN", "program": "dft", "known_error": "These runs use the DFT code's usual PAW data, as the ground state did."}, "notes": ["The gradients are for atoms at rest. Vzz is the tensor's principal value of largest size. A coupling is the size of eQVzz/h, for the isotope's tabulated quadrupole moment Q (Stone, IAEA, INDC(NDS)-0833, 2021). A site's number counts its element's sites in the structure's order.", "Spin–orbit coupling is left out, which can move the gradients at and beside Ir. In our tests it moved some heavy elements' by next to nothing, and Bi's in Bi₂Se₃ by over half.", "The gradients are those of the magnetic state, whose order, uneven filling of the orbitals or slight distortion can give a site a gradient or an asymmetry that the structure's symmetry forbids. Where it makes a site's atoms differ, the largest is given. An NQR line leaves out the hyperfine field of that order, which would split it.", "The remaining notes are on the crystal's structure and ground state.", "r²SCAN can give a metal moments that are too large, or that the real one lacks, and can choose the wrong order."], "caution": "Some of these results are doubtful; see the notes after them.", "values": {"sites": {"Ca": {"Vzz_1e21_V_per_m2": 1.17, "asymmetry": 0.01, "isotope": "43Ca", "quadrupole_coupling_size_MHz": 1.15, "highest_NQR_line_MHz": 0.247}, "Mn": {"Vzz_1e21_V_per_m2": 2.5, "asymmetry": 0.0, "isotope": "55Mn", "quadrupole_coupling_size_MHz": 19.9, "highest_NQR_line_MHz": 5.97}, "Ir1": {"Vzz_1e21_V_per_m2": 8.06, "asymmetry": 0.0, "Vzz_axis": "along c", "isotope": "191Ir", "quadrupole_coupling_size_MHz": 159, "highest_NQR_line_MHz": 79.5}, "Ir2": {"Vzz_1e21_V_per_m2": -13.3, "asymmetry": 0.2, "Vzz_axis": "along c (towards a neighbouring Si)", "isotope": "191Ir", "quadrupole_coupling_size_MHz": 261, "highest_NQR_line_MHz": 132}, "Si1": {"Vzz_1e21_V_per_m2": -2.29, "asymmetry": 0.0}, "Si2": {"Vzz_1e21_V_per_m2": -2.42, "asymmetry": 0.0}, "Si3": {"Vzz_1e21_V_per_m2": 0.96, "asymmetry": 0.88}}}, "structure": {"cell": {"a": 4.045, "c": 10.261}, "sites": [["Ca", "2g", 0, 0.5, 0.2507], ["Mn", "1a", 0, 0, 0], ["Ir", "1b", 0.5, 0.5, 0], ["Ir", "2g", 0, 0.5, 0.6264], ["Si", "1c", 0.5, 0.5, 0.5], ["Si", "1d", 0, 0, 0.5], ["Si", "2g", 0, 0.5, 0.8664]], "relaxed_in": "r²SCAN", "starting_structure": "a calculated one from the Alexandria database"}, "ground_state": {"method": "r²SCAN", "program": "dft", "energy_above_hull_meV_per_atom": 76, "magnetic_order": "antiferromagnetic"}, "notes_on_the_results": {"notes": ["At Ir2, a coarser mesh of k-points changes the gradient by 7%.", "By Löwdin's projections in the DFT code, Ir1's d orbitals hold 8.11 electrons, and dxy + dx²−y² − (dxz + dyz)/2 − dz² is −0.09, with z along the axis of Vzz; Ir2's d orbitals hold 8.20 electrons, and dxy + dx²−y² − (dxz + dyz)/2 − dz² is +0.03, with z along the axis of Vzz. These counts move charge from anions to cations, so they compare only between sites with like neighbours, and to about 0.03 electron. A positive imbalance makes Vzz more positive, but uneven p orbitals, which aren't counted, often outweigh it.", "The gradient at Ir1 and Ir2 is less sure than the known error says.", "At Ca, Mn, Si1, Si2 and Si3, a coarser mesh of k-points may change the gradient by up to a quarter, or by 0.04 × 10²¹ V/m² where it is small.", "Where the asymmetry is near 1, Vzz's sign and axis say little."]}, "run_times": {"this_property": ["r²SCAN single point with electric field gradients (20 atoms, 576 k-points, spin-polarised): 76 s on 16 vCPUs (Intel Xeon).", "r²SCAN single point with electric field gradients on a coarser k-mesh as a check (20 atoms, 288 k-points, spin-polarised): 4.7 min on 4 vCPUs (Intel Xeon).", "r²SCAN single point (20 atoms, 432 k-points, spin-polarised): 78 s on 16 vCPUs (AMD EPYC).", "Together these used 60 vCPU-minutes."]}}